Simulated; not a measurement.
{"formula": "FeVO4", "space_group": "P-1", "property": "orbital make-up of the electronic states", "method": {"name": "r²SCAN+U+rVV10 (U = 2.5 eV on Fe and 1 eV on V), with Löwdin's projections of the states", "program": "our DFT code", "known_error": "In our tests on eleven compounds of Cr to Ni, VASP's U, which acts on other orbitals than our DFT code's, gave the d states 1 to 9 points more of the valence edge, in one made the lowest empty state another band's, and moved the d states' centre up by up to 0.4 eV and the anion's p down by up to 0.6 in the five where those were compared, while another choice of orbitals often changes a share by 10 to 60% of itself."}, "notes": ["Our DFT code projects the states on free atoms' orbitals, made orthogonal by Löwdin's method, and our own script averages over energy, so counts and shares are approximate.", "A shell's centre is the mean energy of the middle 80% of its filled states, over all its element's atoms, and its marks are the means around their 10% and 90% points. Its count includes its share of the bonds, so a formally empty shell has one too.", "What a shell has below the lowest energy that is counted, as in the 2s bands of N, O and F, is left out, so its count can be short.", "Energies are from the valence-band top, and states are counted down to −12 eV. A shell may have gaps between its marks, so its centre is a mean and needn't be a level. Weight in a distant band can pull a mark far out, and the centre too.", "The U lowers the filled states of the shell that it acts on and raises the empty ones, so these figures depend on its size.", "The shares of the highest filled and the lowest empty state are means over any states that are degenerate with them. Those within 0.3 eV can differ, since a flatter band nearby can outweigh that state.", "The rest of the states lies in shells that aren't named, such as most elements' outer s, or in no orbital, as between the atoms. Most metals' empty p shells aren't projected on, so their neighbours' counts and shares take in part of that weight.", "The remaining notes are on the crystal's structure and ground state.", "In our tests on oxides, the gap in r²SCAN with a U missed measured ones by 0.5 eV on average, and was about as often too wide as too narrow.", "r²SCAN+U+rVV10 can choose the wrong magnetic order, or give one to a crystal that really has none."], "caution": "The crystal's structure or ground state is in some doubt; see the notes after the results.", "values": {"filled_shells": {"Fe 3d": {"electrons_per_atom": 5.6, "centre_eV": -5.68, "lower_mark_eV": -6.7, "upper_mark_eV": -1.8}, "V 3d": {"electrons_per_atom": 2.9, "centre_eV": -3.26, "lower_mark_eV": -4.9, "upper_mark_eV": -1.4}, "O 2p": {"electrons_per_atom": 4.9, "centre_eV": -2.48, "lower_mark_eV": -4.8, "upper_mark_eV": -0.6}}, "shares_within_0.3_eV_of_the_valence_band_top_percent": {"O 2p": 82, "Fe 3d": 12, "V 3d": 3, "the rest": 2}, "shares_within_0.3_eV_of_the_conduction_band_bottom_percent": {"Fe 3d": 74, "V 3d": 18, "O 2p": 7, "the rest": 2}, "shares_of_the_highest_filled_state_percent": {"O 2p": 85, "Fe 3d": 11, "V 3d": 1, "the rest": 2}, "shares_of_the_lowest_empty_state_percent": {"Fe 3d": 75, "V 3d": 20, "O 2p": 4, "the rest": 1}}, "structure": {"cell": {"a": 4.884, "b": 5.132, "c": 5.929, "alpha": 89.75, "beta": 72.55, "gamma": 80.79}, "sites": [["Fe", "2i", 0.0142, 0.2467, 0.3507], ["V", "2i", 0.3624, 0.1918, 0.7758], ["O", "2i", 0.2119, 0.3873, 0.5825], ["O", "2i", 0.238, 0.9065, 0.7982], ["O", "2i", 0.256, 0.8884, 0.3458], ["O", "2i", 0.265, 0.334, 0.0499]], "relaxed_in": "r²SCAN+U+rVV10 (U = 2.5 eV on Fe and 1 eV on V)", "starting_structure": "a calculated one from the Alexandria database"}, "ground_state": {"method": "r²SCAN+U+rVV10", "program": "our DFT code", "energy_above_hull_meV_per_atom": 6, "magnetic_order": "antiferromagnetic"}, "notes_on_the_results": {"notes": ["The remaining notes are on the crystal's structure and ground state.", "The crystal's relaxation began in space group P2_1/c with 24 atoms in the primitive cell, and didn't keep that symmetry.", "The crystal's strongest bonds, judged by their lengths, formed layers before its relaxation, and now form a three-dimensional network.", "The crystal lies 6 meV per atom above another structure of this formula, a measured one (COD 1544379) in space group Cmcm."]}, "run_times": {"this_property": ["Our DFT code, r²SCAN+U+rVV10 single point with density of states (24 atoms, 80 k-points, 720-point k-mesh for the density of states, spin-polarised): 4.5 min on 16 vCPUs (Intel Xeon)."]}}